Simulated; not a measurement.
{"formula": "CuMg2(PO4)2", "space_group": "P-1", "property": "electronic permittivity and Born charges", "method": {"name": "HSE06 perturbation theory, with the ions held, on the structure from r²SCAN, in its magnetic order", "program": "dft", "known_error": "In our tests of HSE06 on 15 magnetic insulators, beside four in which it gave no value or didn't finish, the electronic permittivity was typically 6% from the measured one, and no crystal's mean error was much over 10%, except in two compounds of Eu, whose values were 20 and 51% too high."}, "notes": ["The indices and the reflectance, at normal incidence, hold well below the gap and above the vibrations, and the polarisability is by Clausius and Mossotti's relation. A single permittivity is a mean over directions, and the single index and the reflectance follow from the mean electronic permittivity. The principal indices are listed lowest first, and the birefringence is their spread.", "Tensors have x along a and y in the plane of a and b, and a Born tensor is that of the atom at its site's listed position, with a row for each direction of the field. An element's sites are numbered in the structure's order.", "The structure's stability wasn't tested in HSE06.", "The remaining notes are on the crystal's structure and ground state.", "r²SCAN can choose the wrong magnetic order, or give one to a crystal that really has none."], "caution": "The crystal's structure or ground state is in some doubt; see the notes after the results.", "values": {"electronic_permittivity": 2.75, "refractive_index": 1.66, "principal_refractive_indices": [1.595, 1.669, 1.705], "birefringence": 0.11, "reflectance_below_the_gap": 0.061, "electronic_polarisability_Å3_per_formula_unit": 12.6, "electronic_permittivity_tensor": [[2.9, 0, 0.05], [0, 2.73, -0.1], [0.05, -0.1, 2.61]], "born_charges_e": [{"site": "Cu", "mean": 1.97, "tensor": [[2.55, -0.05, 0.33], [0.09, 2.01, -0.35], [0.07, -0.53, 1.37]]}, {"site": "Mg", "mean": 2.19, "tensor": [[2.02, 0.02, 0.07], [-0.09, 2.27, 0.1], [0.13, 0.1, 2.29]]}, {"site": "P", "mean": 3.42, "tensor": [[3.71, 0.07, -0.34], [-0.16, 3.22, -0.28], [0.15, 0.11, 3.32]]}, {"site": "O1", "mean": -1.59, "tensor": [[-1.61, 0.31, -0.08], [0.41, -1.84, 0.32], [-0.17, 0.25, -1.34]]}, {"site": "O2", "mean": -1.65, "tensor": [[-1.8, -0.31, 0.61], [-0.24, -1.3, 0.15], [0.38, 0.13, -1.85]]}, {"site": "O3", "mean": -1.67, "tensor": [[-2.41, 0.01, -0.34], [0.04, -1.37, 0.24], [-0.37, 0.23, -1.24]]}, {"site": "O4", "mean": -1.68, "tensor": [[-1.19, -0.07, -0.09], [-0.01, -1.99, -0.36], [-0.14, -0.55, -1.87]]}]}, "structure": {"cell": {"a": 4.836, "b": 5.248, "c": 6.42, "alpha": 71.35, "beta": 86.95, "gamma": 68.59}, "sites": [["Cu", "1a", 0, 0, 0], ["Mg", "2i", 0.2849, 0.2459, 0.3082], ["P", "2i", 0.3604, 0.3538, 0.7745], ["O", "2i", 0.1491, 0.6606, 0.6621], ["O", "2i", 0.2377, 0.2232, -0.0041], ["O", "2i", 0.3312, 0.6402, 0.1724], ["O", "2i", 0.399, 0.1586, 0.6316]], "relaxed_in": "r²SCAN", "starting_structure": "a calculated one from the Open Quantum Materials Database"}, "ground_state": {"method": "r²SCAN", "program": "dft", "energy_above_hull_meV_per_atom": 0, "magnetic_order": "ferromagnetic", "kind_of_order_is_decided_in_this_method": false}, "notes_on_the_results": {"notes": ["The remaining notes are on the crystal's structure and ground state.", "The magnetic order is undecided, since the lowest states are too close to rank with confidence.", "The gap depends on the order: in r²SCAN and on the same k-points, another state, with opposed spins and no net moment, has a gap that is 0.07 eV wider.", "Without a U, the gap in r²SCAN of a compound with moments on an open d shell can be several times too narrow."]}, "run_times": {"this_property": ["HSE06 single point (13 atoms, 36 k-points, spin-polarised): 28 s on 16 vCPUs (Intel Xeon).", "HSE06 DFPT permittivity and Born charges with their ground state (13 atoms, 36 k-points, further k-points of its own for the field's response, spin-polarised): 9.6 min on 16 vCPUs (Intel Xeon).", "Together these used 2.7 vCPU-hours."]}}